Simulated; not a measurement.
{"formula": "CaMg9Ag3", "space_group": "C2/m", "property": "plasma frequency and Fermi velocity", "method": {"name": "r²SCAN", "program": "The DFT code and BoltzTraP2 26.3.1", "known_error": "In our tests on 28 metals, its plasma frequencies missed the measured ones by 13% in the median and were mostly too high, most of all in the magnets Fe and FeSn, at 1.7 and 2.6 times the measured."}, "notes": ["BoltzTraP2 interpolated the bands from 13663 irreducible k-points. The sums over the Fermi surface are at 300 K, without spin–orbit coupling. The plasma frequency is Drude's, unscreened. All electrons are taken to have one mean free path λ, which isn't calculated. Correlations that make electrons heavier are left out."], "structure": {"cell": {"a": 5.663, "b": 14.184, "c": 7.511, "beta": 110.72}, "sites": [["Ca", "2a", 0, 0, 0], ["Mg", "2c", 0, 0, 0.5], ["Mg", "8j", 0.0973, 0.39, 0.2135], ["Mg", "8j", 0.1677, 0.1773, 0.3402], ["Ag", "2d", 0, 0.5, 0.5], ["Ag", "4e", 0.25, 0.25, 0]], "relaxed_in": "r²SCAN", "starting_structure": "a calculated one from the Alexandria database"}, "values": {"plasma_frequency_eV": 5.08, "rms_fermi_velocity_1e5_m_per_s": 6.8, "resistivity_times_mean_free_path_1e-16_ohm_m2": 14.3, "lowest_plasma_frequency_eV": 4.93, "highest_plasma_frequency_eV": 5.23, "resistivity_times_mean_free_path_along_best_axis_1e-16_ohm_m2": 13.5, "resistivity_times_mean_free_path_along_worst_axis_1e-16_ohm_m2": 15.2}, "ground_state": {"method": "r²SCAN", "program": "dft", "energy_above_hull_meV_per_atom": 16, "magnetic_order": "none"}, "notes_on_the_results": {"notes": ["The plasma frequency is 5.23 eV at 9° from the normal to the bc plane, 5.06 along b and 4.93 at 9° from c, with a root mean square of 5.08. On their own k-mesh, these sums have 0.46 states per eV and atom at the Fermi level.", "The resistivity times λ is 13.5 × 10⁻¹⁶ Ω m² at 12° from the normal to the bc plane, 14.2 along b and 15.2 at 12° from c, with a harmonic mean of 14.3."]}, "run_times": {"this_property": ["r²SCAN single point with band energies, 25 runs (13 atoms, 192 k-points): from 16 s (bands at 97 k-points) to 65 s (bands at 1,242 k-points) on 16 vCPUs (AMD EPYC), summing to 15 min.", "BoltzTraP2, band interpolation and Boltzmann transport, 4 runs (13 atoms): from 7 s (8 bands, 97 irreducible k-points) to 27 s (9 bands, 1,646 irreducible k-points) on 4 vCPUs (AMD EPYC), summing to 59 s.", "BoltzTraP2, band interpolation and Boltzmann transport, 2 runs (13 atoms, 9 bands): 57 s (4,599 irreducible k-points) and 7.0 min (13,663 irreducible k-points) on 32 vCPUs (AMD EPYC).", "Together these used 8.4 vCPU-hours."]}}